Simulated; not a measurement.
{"formula": "MnIn(BF4)2", "space_group": "P-3m1", "property": "lattice thermal conductivity", "of": {"temperature_K": 300}, "method": {"name": "harmonic phonons by finite displacements in r²SCAN+U", "program": "Our DFT code for the forces and phonopy 4.13 for the interpolation, with our own scripts for the force constants and sums", "known_error": "In our tests of r²SCAN, 11 of 136 crystals with a measured structure had an imaginary mode, and in 7 crystals whose lowest mode was at 20i to 73i cm⁻¹, VASP's lay within 9 cm⁻¹ of it."}, "notes": ["Its magnetic state has less symmetry than its space group, as has any distortion that comes with it, which can split modes, and where it makes two kinds of one named point, the softer is listed.", "The remaining notes are on the crystal's structure and ground state.", "In our tests on five chlorides and bromides, the gap in r²SCAN with a U was up to 1.5 eV too narrow. We have tested no fluoride, whose gap may be several eV too narrow.", "r²SCAN+U can choose the wrong magnetic order, or give one to a crystal that really has none."], "caution": "Some of these results are doubtful; see the notes after them.", "values": {"conductivity_W_per_m_K": null}, "structure": {"cell": {"a": 5.949, "c": 6.267}, "sites": [["Mn", "1a", 0, 0, 0], ["In", "1b", 0, 0, 0.5], ["B", "2d", "1/3", "2/3", 0.206], ["F", "2d", "1/3", "2/3", 0.426], ["F", "6i", 0.2053, 0.7947, 0.1276]], "relaxed_in": "r²SCAN+U (U = 1.7 eV on Mn)", "starting_structure": "a calculated one from the Alexandria database"}, "ground_state": {"method": "r²SCAN+U", "program": "our DFT code", "energy_above_hull_meV_per_atom": 179, "magnetic_order": "antiferromagnetic"}, "notes_on_the_results": {"notes": ["No conductivity was calculated, since the Boltzmann equation needs every phonon to be real.", "With so small a gap the electrons are smeared by 0.15 eV, as a metal's are, which can put some of them across it.", "There are imaginary modes at 6 of the 6 wavevectors that were calculated. The lowest calculated mode is 94i cm⁻¹ at L. It has 98% of its kinetic energy on F. F moves furthest. So the crystal would distort at 0 K, unless zero-point motion prevents it. Heat can make such a structure stable, which harmonic phonons can't show."]}, "run_times": {"this_property": ["Our DFT code, r²SCAN+U single point, 101 runs (spin-polarised): from 30 s (24 atoms, 192 k-points) to 2.4 min (48 atoms, 96 k-points) on 16 vCPUs, summing to 2.4 h.", "phonopy, phonon spectrum and thermal properties from given force constants (12 atoms): 3 s on 4 vCPUs (Intel Xeon).", "phonopy, phonon density of states from given force constants (12 atoms): 2 s on 4 vCPUs (Intel Xeon).", "Together these used 38 vCPU-hours."]}}